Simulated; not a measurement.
{"formula": "Ba3Al(BO3)3", "space_group": "R-3", "property": "point defect", "of": {"defect": "Mg on Al's site", "site": ["Al", "3a", 0, 0, 0]}, "method": {"name": "HSE06 supercell at one k-point, with the atoms held where r²SCAN left them after a search in PBEsol, and corrected for its size", "program": "VASP 6.6.1, with our DFT code for the band gap and the permittivities, and pydefect 0.10.1 for the correction", "known_error": "Only two deep acceptors' levels were checked, which were 0.06 and 0.13 eV deeper than measured; it binds localised holes less deeply than our study in r²SCAN, by up to 2 eV in the widest gaps."}, "notes": ["Charges from +1 to −1 were calculated, in a supercell of 128 atoms whose images lie 12.6 Å apart. There, at one mean-value k-point, away from Γ, VASP relaxed eleven defect structures with PBEsol, and then, with r²SCAN, the best at each charge that the defect held. A relaxation stops, often at its first step in the second functional, once it is predicted to gain under 4 meV more in the first or 8 meV in the second, and that gain is counted. One that runs out of steps may have up to 50 meV left. The size correction (after Kumagai and Oba) uses a static permittivity of 10.1 to 10.5 by axis. Of two sites it is on the one that is lowest at a charge of −1, by 0.57 eV in PBEsol. Its other charges were started only there, and on another site its levels may differ.", "Only the nearest neighbours are listed, so longer bonds may be left out.", "The remaining notes are on the crystal's structure and ground state.", "The gap in r²SCAN is typically 20 to 30% too narrow, by our tests."], "caution": "Some of these results are doubtful; see the notes after them.", "values": {"host_band_gap_eV": 6.34, "stable_charges": [0, -1], "further_charges_may_be_stable": true, "transition_levels": [{"charges": "0/-1", "above_valence_band_eV": null, "below_conduction_band_eV": null}]}, "structure": {"cell": {"a": 12.593, "c": 9.005}, "sites": [["Ba", "18f", 0.0377, 0.4717, 0.3012], ["Al", "3a", 0, 0, 0], ["Al", "3b", 0, 0, 0.5], ["B", "18f", 0.051, 0.173, 0.2333], ["O", "18f", 0.0153, 0.2562, 0.1935], ["O", "18f", 0.0268, 0.8914, 0.1315], ["O", "18f", 0.044, 0.1422, 0.3821]], "relaxed_in": "r²SCAN", "starting_structure": "a guess, made by putting other elements into another crystal's structure, and relaxing or resizing it with learned potentials"}, "ground_state": {"method": "r²SCAN", "program": "our DFT code", "energy_above_hull_meV_per_atom": 2, "magnetic_order": "none"}, "notes_on_the_results": {"notes": ["VASP then ran HSE06 on two of the defect's structures and on the perfect cell, with the atoms held. Those are the states that were stable in r²SCAN or might become so, and the hybrid hasn't tested any other charge. The valence-band top is the perfect cell's highest level, moved by r²SCAN's step from its k-point to the true top, and the gap of 6.3 eV is HSE06's by our DFT code.", "As the Fermi level rises through the gap, the defect's charge goes from 0 to −1. (0/−1) isn't settled: at a charge of 0, the study in r²SCAN, with self-interaction taken out, traps its hole, and the hybrid binds it less than that study does, and by under 0.6 eV if at all, on a structure from that study. It isn't known whether the defect can turn positive.", "Counting from the valence-band top, the study from r²SCAN's energies, in the same gap, has (0/−1) at 1.23 eV. That study's energy at a charge of 0 isn't plain r²SCAN's, whose self-interaction tends to spread a carrier. The trapped hole's energy is taken from its orbital, as calculated in the same structure without that carrier.", "At a charge of −1, it has 6 O at 2.14 Å, where Al had 6 O at 1.96 Å.", "With self-interaction taken out, the study in r²SCAN traps a hole 1.23 eV from the valence-band top, at a charge of 0. Methods can differ by half an eV or more on such a carrier, even on one structure.", "These further numbers aren't settled. A state at a charge of 0 isn't counted, since a carrier is bound less than in r²SCAN with its self-interaction taken out. If it is counted, then by HSE06's own states, at 0 and −1, (0/−1) lies 0.55 eV above the valence-band top.", "No starting structure put a second hole into the first one's distortion, so a state with two may lie lower than any here, which would deepen its level or add one.", "HSE06 often makes so wide a gap too narrow, by a few tenths of an eV or, in the widest, by over 2 eV, so levels may lie further from one edge or both than is given, and one just inside the true gap may be missed."]}, "run_times": {"this_property": ["Our DFT code, r²SCAN single point (32 atoms, 3×3×3 k-mesh): 16 s on 4 vCPUs (AMD EPYC).", "Our DFT code, HSE06 single point with band energies (32 atoms, 3×3×3 k-mesh, bands at 1 k-point): 84 s on 16 vCPUs (AMD EPYC).", "Our DFT code, r²SCAN single point with band energies (32 atoms, 54 k-points, bands at 4 k-points): 10 s on 16 vCPUs (AMD EPYC).", "Our DFT code, r²SCAN DFPT Γ-point phonons, permittivity and Born charges with their ground state (32 atoms, 3×3×3 k-mesh, further k-points of its own for the field's response): 43 s on 16 vCPUs (AMD EPYC).", "pydefect, finite-size charge corrections, 15 runs: 2 to 3 s each on 4 vCPUs, summing to 31 s.", "Its runs, timed or not, include those on the perfect crystal, and the semilocal search for the defect's structures."]}}